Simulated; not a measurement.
{"formula": "ZnBeSe2", "space_group": "Pmn2_1", "property": "Bader charges", "method": {"name": "r²SCAN, with Bader's analysis of the density", "program": "our DFT code", "known_error": "In our tests on over 100 crystals, our DFT code's and VASP's mean charges of an element differed by 0.01 e in the median, and by about 0.3 e at most, in perchlorates, where our DFT code's match a calculation with all the electrons."}, "notes": ["Sites are numbered by element in the order of the structure's list, and are given only where an element's atoms differ by 0.05 e or more.", "A Bader charge is not an oxidation state: in a salt it's usually smaller, and in an alloy it also counts how the atoms share the space.", "Our own script averages the atoms' charges, and gives any maximum of the density on a bond between two like atoms of a non-metal or metalloid to those atoms.", "The remaining notes are on the crystal's structure and ground state.", "The gap in r²SCAN is typically 20 to 30% too narrow, by our tests."], "structure": {"cell": {"a": 3.816, "b": 7.675, "c": 5.412}, "sites": [["Zn", "2a", 0, 0.1361, 0], ["Be", "2a", 0, 0.6157, 0.0029], ["Se", "2a", 0, 0.3917, 0.2704], ["Se", "2a", 0, 0.8602, 0.2243]], "relaxed_in": "r²SCAN", "starting_structure": "a calculated one from the Alexandria database"}, "values": {"mean_charges_e": {"Zn": 0.82, "Be": 1.64, "Se": -1.23}, "charges_of_unlike_sites_e": {"Se1": -1.42, "Se2": -1.04}, "mean_basin_volumes_Å3": {"Zn": 14.2, "Be": 2.4, "Se": 31.3}}, "ground_state": {"method": "r²SCAN", "program": "our DFT code", "energy_above_hull_meV_per_atom": 20, "magnetic_order": "none"}, "run_times": {"this_property": ["Our DFT code, r²SCAN single point with Bader charges (8 atoms, 240 k-points): 24 s on 4 vCPUs (AMD EPYC)."]}}